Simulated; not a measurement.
{"formula": "CaO", "space_group": "Fm-3m", "property": "point defect", "of": {"defect": "La on Ca's site"}, "method": {"name": "r²SCAN supercell at one k-point, searched from several starting structures in PBEsol, corrected for its size, and set against HSE06's band edges", "program": "VASP 6.6.1, with our DFT code for the band edges and the permittivity, and pydefect 0.10.1 for the correction", "known_error": "Twenty donors' levels were 0.15 eV from measured ones on average, but the seven deeper than 0.1 eV were 0.4 off and the worst 1.4; formation energies were 0.5 eV off for Schottky and Frenkel pairs, nearly all in halides, and a like calculation of neutral oxygen vacancies was 0.8 eV off."}, "notes": ["Where La has a partly filled d or f shell, its levels are less sure, since r²SCAN misplaces such a shell.", "A DX centre isn't ruled out, since the search has missed that deep state of charge −1 in other such donors. Only the nearest neighbours are listed, so longer bonds may be left out. HSE06 often makes so wide a gap too narrow, by a few tenths of an eV or, in the widest, by over 2 eV, so levels may lie further from one edge or both than is given, and one just inside the true gap may be missed. The edges' error also passes into the formation energies of charged states, and of those with a shallow or localised carrier.", "The remaining notes are on the crystal's structure and ground state.", "The gap in r²SCAN is typically 20 to 30% too narrow, by our tests."], "caution": "Some of these results are doubtful; see the notes after them.", "values": {"host_band_gap_eV": 5.31, "stable_charges": [1, 0], "further_charges_may_be_stable": true, "transition_levels": [{"charges": "+1/0", "above_valence_band_eV": 5.27, "below_conduction_band_eV": 0.04, "kind": "shallow donor"}], "formation_energy_with_fermi_level_at_valence_band_top_eV": {"+1": -3.71, "0": 1.56}, "formation_energy_with_fermi_level_in_mid_gap_eV": -1.06, "growth_for_these_energies": {"favours_the_defect": "most", "chemical_potentials_from_elements_at_0_K_eV": {"La": 0.0, "Ca": -0.3}, "in_equilibrium_with": ["elemental La", "solid La₂O₃ from the Materials Project"]}}, "structure": {"cell": {"a": 4.795}, "sites": [["Ca", "4a", 0, 0, 0], ["O", "4b", 0.5, 0.5, 0.5]], "relaxed_in": "r²SCAN", "starting_structure": "a measured one from the Crystallography Open Database"}, "ground_state": {"method": "r²SCAN", "program": "our DFT code", "energy_above_hull_meV_per_atom": 0, "magnetic_order": "none"}, "notes_on_the_results": {"notes": ["Charges from +1 to −3 were calculated, in a supercell of 54 atoms whose images lie 10.2 Å apart. There, at one mean-value k-point, away from Γ, VASP relaxed 16 defect structures with PBEsol, and then, with r²SCAN, the best at each charge that the defect held. A relaxation stops, often at its first step in the second functional, once it is predicted to gain under 4 meV more in the first or 8 meV in the second, and that gain is counted. One that runs out of steps may have up to 50 meV left. The size correction (after Kumagai and Oba) uses a static permittivity of 14.0.", "Aligned by the mean electrostatic potential, HSE06's valence-band top lies 0.72 eV below r²SCAN's, and its conduction-band bottom 0.40 eV above r²SCAN's, whose gap is 4.19 eV with the supercell's settings. Unless it is said below, a deep level stays put while those edges move, so its depth changes by that edge's shift.", "The level (+1/0) is shallow: no deeper state of its electron was found by a search that began in PBEsol, and a hydrogen-like model with a calculated band mass of 0.56 free-electron masses binds it by roughly 0.039 eV.", "At a charge of +1, it has 6 O at 2.41 Å, where Ca had 6 O at 2.40 Å.", "These numbers aren't settled, and are only for information. With the Fermi level at the valence-band top, the formation energy came out at 18.74 eV at a charge of −3.", "With the Fermi level at the valence-band top, the formation energy is 7.33 eV at a charge of −1 and 12.57 eV at −2. By these runs those charges are never stable, and in a larger cell the defect may not keep them.", "O₂ is taken as no richer than at 1000 K and 1 bar, and all else is at 0 K. With the Fermi level less than 3.71 eV above the valence-band top its energy is below zero, so it would form until it had pushed the Fermi level back."]}, "run_times": {"this_property": ["Our DFT code, r²SCAN single point (2 atoms, 7×7×7 k-mesh): 4 s on 4 vCPUs (Intel Xeon).", "Our DFT code, HSE06 single point (2 atoms, 6×6×6 k-mesh): 2 s on 16 vCPUs (Intel Xeon).", "Our DFT code, r²SCAN single point with band energies (2 atoms, 9×9×9 k-mesh, bands at 4 k-points): 4 s on 4 vCPUs (Intel Xeon).", "Our DFT code, r²SCAN DFPT Γ-point phonons, permittivity and Born charges with their ground state (2 atoms, 7×7×7 k-mesh, 7×7×7 k-mesh for the density and further k-points of its own for the field's response): 7 s on 4 vCPUs (Intel Xeon).", "pydefect, finite-size charge corrections, 18 runs: 2 to 3 s each on 4 vCPUs, summing to 45 s.", "Its runs, timed or not, include those on the perfect crystal, and any on an element, but not those behind its hull of competing phases."]}}